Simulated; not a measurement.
{"guest": "Al", "face": "Ru(10-15)", "about": "Al in place of Ru, from the face inwards. That bears on whether it gathers at the face of a growing film of Ru, or is buried in it. The face was cut from the crystal with a = 2.71, c = 4.28 Å. It has narrow (0001) terraces, between steps of both close-packed sorts.", "method": "Plane-wave PAW DFT in VASP 6.6.1, with its usual datasets at 450 eV. rev-vdW-DF2 made the structures, from the proposals of the learned potential PET-MAD. RPBE, BEEF-vdW and r²SCAN+rVV10 are single points on those, with all lengths scaled to each one's own lattice. The face is an ideal one, in a small cell with no other defect, and energies are electronic unless they say otherwise. The slab is Ru78, 9.6 Å thick with its lowest 21 atoms held, in a cell of 1.01 nm² by 23.3 Å. Its k-mesh is 2×3 shifted for structures and 3×4 shifted for energies, which are extrapolated from a Gaussian smearing of 0.2 eV, and have a dipole correction. The slab's runs have no spin, and each state was tested for a magnet from one start in rev-vdW-DF2. Against rev-vdW-DF2's, lengths are +0.9% in RPBE, +0.8% in BEEF-vdW, -0.3% in r²SCAN+rVV10. The guest is counted from solid Al, and the atom that it replaces from solid Ru.", "search": "One Ru atom was replaced in each of 4 of its planes. At each site, PET-MAD relaxed 32 starts up to 1.5 Å off the site, and DFT the lowest one or two that stayed within 2.4 Å of it and left the other atoms on theirs. Any structure in which whole planes of the film had slid was set aside, even if lower, since these values are for the unfaulted film. The guest may be lower between the atoms, on top of the face, or where a neighbour has filled the site, none of which is sought here, and nor is any barrier.", "known_errors": ["Our check against measurements, mostly quoted ones, had only lone atoms in pure metals, with no halogen and only two on a lattice site. It added the interstitials' zero-point energies. For the deepest H's energy against the enthalpy of solution in the bulk, in 14 cases (H), rev-vdW-DF2 was off by a mean 0.11 eV (24% of their mean size), and by 21% in the changes between them, which met our mark. The first figure is 42% in RPBE, 52% in BEEF-vdW and 23% in r²SCAN+rVV10. For the face's state against the deepest, beside the enthalpy of segregation, in 15 cases (C, S, Si and H), rev-vdW-DF2 was off by a mean 0.29 eV (23% of their mean size), and by 56% in the changes between them, which missed our mark. The first figure is 25% in RPBE, 25% in BEEF-vdW and 30% in r²SCAN+rVV10. Those on a lattice site were off by 0.70 eV (50%) and 0.75 eV (79%), against measurements that we had marked beforehand as weak.", "In random samples, the differences between a case's states and tops moved by a mean 0.01 eV (1% of their mean size) and at most 0.10 eV, in 174 cases, with two more k-points each way in rev-vdW-DF2. Lone atoms' formation energies then moved by a mean 0.01 eV (1% of their mean size) and at most 0.14 eV, in 171 cases. The Bader charges' grid wasn't tested.", "Our DFT code, a second code with its own datasets, differed on the energies between states and tops by a mean 0.02 eV (1% of their mean size) and at most 0.14 eV, in 122 cases, and in r²SCAN+rVV10 by a mean 0.02 eV (1% of their mean size) and at most 0.15 eV, in 122 cases. It didn't repeat the formation energies.", "On lattice sites, a larger slab moved those differences in rev-vdW-DF2 by a mean 0.11 eV (13% of their mean size) and at most 0.53 eV, in 18 cases, and the formation energies by a mean 0.09 eV (5% of their mean size) and at most 0.59 eV, in 20 cases.", "Between the atoms, a larger slab moved those differences in rev-vdW-DF2 by a mean 0.08 eV (4% of their mean size) and at most 0.37 eV, in 9 cases, and the formation energies by a mean 0.05 eV (4% of their mean size) and at most 0.20 eV, in 9 cases.", "With three times the starts, on the same potential, 1 of 119 states and 1 of 15 tops were new or over 0.05 eV lower."], "sites": [{"site_under_the_outermost_atoms_Å": 0.0, "the_guest_lies": "in the site", "formation_energy_eV": {"rev-vdW-DF2": -2.0, "RPBE": -1.79, "BEEF-vdW": -1.82, "r²SCAN+rVV10": -2.1, "range": "0.31 eV, 16% of their mean size", "signs": "agree"}, "energy_over_that_at_3.9_Å_eV": {"rev-vdW-DF2": -1.29, "RPBE": -1.01, "BEEF-vdW": -1.02, "r²SCAN+rVV10": -1.28, "range": "0.28 eV, 24% of their mean size", "signs": "agree"}, "in_rev-vdW-DF2": {"move_off_the_site_Å": 0.08, "height_over_the_clean_face's_outermost_atoms_Å": 0.08, "nearest_neighbours_Å": {"Ru": [2.63, 2.66, 2.66, 2.71, 2.71, 2.74, 2.75]}, "bader_charge_e": 1.19, "largest_move_of_a_film_atom_Å": 0.07, "it_and_its_neighbours_Å": "Al 0.00 0.00 0.08; Ru 0.68 0.07 -2.46; Ru -1.69 1.17 -1.61; Ru -1.40 -1.51 -1.61; Ru 2.31 -1.13 -0.76; Ru 2.02 1.61 -0.75; Ru 0.30 -2.73 0.01; Ru -0.29 2.73 0.01"}}, {"site_under_the_outermost_atoms_Å": 0.8, "the_guest_lies": "in the site", "formation_energy_eV": {"rev-vdW-DF2": -1.63, "RPBE": -1.52, "BEEF-vdW": -1.56, "r²SCAN+rVV10": -1.72, "range": "0.20 eV, 12% of their mean size", "signs": "agree"}, "energy_over_that_at_3.9_Å_eV": {"rev-vdW-DF2": -0.92, "RPBE": -0.74, "BEEF-vdW": -0.76, "r²SCAN+rVV10": -0.91, "range": "0.18 eV, 22% of their mean size", "signs": "agree"}, "in_rev-vdW-DF2": {"move_off_the_site_Å": 0.23, "height_over_the_clean_face's_outermost_atoms_Å": -0.58, "nearest_neighbours_Å": {"Ru": [2.65, 2.65, 2.66, 2.67, 2.71, 2.76, 2.76, 2.79, 2.79]}, "bader_charge_e": 1.52, "largest_move_of_a_film_atom_Å": 0.05, "it_and_its_neighbours_Å": "Al 0.00 0.00 -0.58; Ru -2.35 1.08 -0.03; Ru -2.07 -1.56 -0.03; Ru 2.23 -1.14 -1.49; Ru 1.94 1.59 -1.49; Ru 0.59 0.06 -3.23; Ru -0.45 2.72 -0.76; Ru 0.15 -2.75 -0.76; Ru -1.71 1.17 -2.45; Ru -1.42 -1.51 -2.45"}}, {"site_under_the_outermost_atoms_Å": 2.3, "the_guest_lies": "in the site", "formation_energy_eV": {"rev-vdW-DF2": -1.02, "RPBE": -1.07, "BEEF-vdW": -1.11, "r²SCAN+rVV10": -1.17, "range": "0.15 eV, 14% of their mean size", "signs": "agree"}, "energy_over_that_at_3.9_Å_eV": {"rev-vdW-DF2": -0.31, "RPBE": -0.28, "BEEF-vdW": -0.31, "r²SCAN+rVV10": -0.36, "range": "0.08 eV, 25% of their mean size", "signs": "agree"}, "in_rev-vdW-DF2": {"move_off_the_site_Å": 0.06, "height_over_the_clean_face's_outermost_atoms_Å": -2.35, "nearest_neighbours_Å": {"Ru": [2.55, 2.55, 2.6, 2.62, 2.62, 2.65, 2.71, 2.72, 2.75, 2.75, 2.78, 2.78]}, "bader_charge_e": 1.94, "largest_move_of_a_film_atom_Å": 0.09, "it_and_its_neighbours_Å": "Al 0.00 0.00 -2.35; Ru 0.13 -1.34 -0.19; Ru -0.16 1.34 -0.19; Ru 2.14 0.23 -0.89; Ru -1.60 1.19 -4.04; Ru -1.31 -1.51 -4.04; Ru 0.75 0.08 -4.90; Ru 2.06 1.60 -3.09; Ru 2.36 -1.13 -3.09; Ru -0.27 2.74 -2.31; Ru 0.32 -2.74 -2.31; Ru -2.06 -1.61 -1.40; Ru -2.35 1.12 -1.40"}}, {"site_under_the_outermost_atoms_Å": 3.9, "the_guest_lies": "in the site", "formation_energy_eV": {"rev-vdW-DF2": -0.71, "RPBE": -0.78, "BEEF-vdW": -0.8, "r²SCAN+rVV10": -0.81, "range": "0.10 eV, 13% of their mean size", "signs": "agree"}, "in_rev-vdW-DF2": {"move_off_the_site_Å": 0.03, "height_over_the_clean_face's_outermost_atoms_Å": -3.86, "nearest_neighbours_Å": {"Ru": [2.66, 2.68, 2.68, 2.69, 2.69, 2.72, 2.72, 2.72, 2.73, 2.73, 2.75, 2.75]}, "bader_charge_e": 1.84, "largest_move_of_a_film_atom_Å": 0.05, "it_and_its_neighbours_Å": "Al 0.00 0.00 -3.86; Ru 2.20 0.24 -2.39; Ru -1.62 1.18 -5.64; Ru -1.32 -1.50 -5.64; Ru -0.16 1.34 -1.53; Ru 0.13 -1.35 -1.53; Ru 0.71 0.08 -6.48; Ru -2.36 1.10 -3.09; Ru -2.07 -1.59 -3.09; Ru 2.05 1.60 -4.69; Ru 2.35 -1.12 -4.69; Ru -0.30 2.73 -3.88; Ru 0.29 -2.73 -3.88"}}], "run_times": ["rev-vdW-DF2 single points on a crystal at several volumes in VASP, 2 runs (1 to 2 atoms): 364 to 370 s each on 16 vCPUs (AMD EPYC).", "RPBE single points on a crystal at several volumes in VASP, 2 runs (1 to 2 atoms): 19 to 45 s each on 16 vCPUs (AMD EPYC).", "BEEF-vdW single points on a crystal at several volumes in VASP, 2 runs (1 to 2 atoms): 347 to 384 s each on 16 vCPUs (AMD EPYC).", "r²SCAN+rVV10 single points on a crystal at several volumes in VASP, 2 runs (1 to 2 atoms): 100 to 132 s each on 16 vCPUs (AMD EPYC).", "a search with the learned potential PET-MAD, 5 runs (78 atoms): 51 to 83 s each on 16 vCPUs (AMD EPYC, Intel Xeon).", "rev-vdW-DF2 relaxation of a slab in VASP, with the learned potential PET-MAD choosing the steps, 6 runs (78 atoms): 1,766 to 2,507 s each on 16 vCPUs (AMD EPYC, Intel Xeon).", "rev-vdW-DF2 single point on a slab in VASP, with Bader's charges by critic2, 5 runs (78 atoms): 1,001 to 1,643 s each on 16 vCPUs (AMD EPYC).", "RPBE, BEEF-vdW and r²SCAN+rVV10 single points on a slab in VASP, 5 runs (78 atoms): 6,539 to 9,181 s each on 16 vCPUs (AMD EPYC, Intel Xeon).", "rev-vdW-DF2 test for spin in VASP, 5 runs (78 atoms): 2,488 to 15,956 s each on 16 vCPUs (AMD EPYC, Intel Xeon)."]}